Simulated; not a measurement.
{"formula": "Ca2RhGe2", "space_group": "P4/mbm", "property": "Bader charges", "method": {"name": "r²SCAN, with Bader's analysis of the density", "program": "our DFT code", "known_error": "In our tests on over 100 crystals, our DFT code's and VASP's mean charges of an element differed by 0.01 e in the median, and by about 0.3 e at most, in perchlorates, where our DFT code's match a calculation with all the electrons."}, "notes": ["A Bader charge is not an oxidation state: in a salt it's usually smaller, and in an alloy it also counts how the atoms share the space.", "Our own script averages the atoms' charges, and gives any maximum of the density on a bond between two like atoms of a non-metal or metalloid to those atoms.", "Electrons between the atoms, as in an electride, count as an atom's unless the density has a maximum there."], "caution": "The crystal's structure or ground state is in some doubt; see the notes after the results.", "values": {"mean_charges_e": {"Ca": 1.33, "Rh": -0.89, "Ge": -0.89}, "mean_basin_volumes_Å3": {"Ca": 13.7, "Rh": 26.6, "Ge": 24.4}}, "structure": {"cell": {"a": 6.716, "c": 4.555}, "sites": [["Ca", "4g", 0.1754, 0.6754, 0], ["Rh", "2b", 0, 0, 0.5], ["Ge", "4h", 0.3651, 0.8651, 0.5]], "relaxed_in": "r²SCAN", "starting_structure": "a calculated one from the Alexandria database"}, "ground_state": {"method": "r²SCAN", "program": "our DFT code", "energy_above_hull_meV_per_atom": 92, "magnetic_order": "none"}, "notes_on_the_results": {"notes": ["The remaining notes are on the crystal's structure and ground state.", "Another structure of this formula, one from OQMD in space group C2/m, lies 83 meV per atom below the crystal."]}, "run_times": {"this_property": ["Our DFT code, r²SCAN single point with Bader charges (10 atoms, 432 k-points): 32 s on 4 vCPUs (Intel Xeon)."]}}